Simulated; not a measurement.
{"material": "amorphous SiO₂/largely crystalline HfO₂ with an oxide layer of 75% P and 25% Ge", "family": "dipole layers between amorphous silica and largely crystalline hafnia", "design": {"dopant": "P", "codopant": "Ge", "share": 25}, "added_cations_1e14_per_cm2": {"Ge": 1.81, "P": 5.44}, "method": "Learned potentials made this structure. NEP89 quenched the two films, and PET-MAD relaxed them, and then, with every mass set to 25 u, melted the middle of the stack at 5000 K, held it at 3200 K for 4.5 ps, cooled it to 1400 K in 9 ps and then to 100 K, and relaxed it. r²SCAN at 500 eV (PAW, Γ point, dipole correction) then relaxed it for up to 12 steps, towards 0.12 eV/Å. Atoms tagged 0 stayed where the potentials put them, and those tagged 2 moved as one body. The undoped stacks' and crystalline oxides' values were calculated beforehand in the DFT code, with the same PAW files. A threshold shift is the vacuum step of a blank, which is the same stack with a layer of HfO₂, less this stack's. In trials with P alone, no chain of bonds joined the silica to the hafnia in 3 of 16 cells. The shift of such a cell is that of two separate faces with the oxide between them, and not of a bonded gate stack.", "check_against_measurements": "This method missed its check: for six elements, differences between mean shifts were 0.32 V off, where 0.25 was allowed and predicting no change gives 0.44. That supports a large change's direction, and not its size. The other quantities are unchecked. No measured shift was compared for Ge. No measured shift was compared for P.", "limits": "There is no silicon channel, gate metal or fixed charge, and the layer was put at the interface by hand. The potentials have no explicit long-range electrostatics. PET-MAD's energies favour large dipoles more than r²SCAN's do, so it probably exaggerates differences between layers. The slab's free faces can set its gap. The melt's height is fixed by an assumed volume for each oxide, which the added thickness mostly repeats.", "note": "This is one small glass. Its step scatters from glass to glass by 0.6 to 1.2 V, depending on the layer, so only the mean of many is a prediction. A state's shares are as the DFT code divides it among the atoms, and another division would give other shares.", "zero_of_the_shifts": "The blank only adds HfO₂ to HfO₂, which should shift nothing, yet its vacuum step lies 0.26 ± 0.05 V from that of the stack with no layer, for an unknown cause. So the zero of these shifts is unsure by about that much, and those from the blank were mostly more negative than the measured ones. This layer's mean shift is negative from the blank and positive from the stack with no layer, so the calculation doesn't show which way it moves a threshold.", "threshold_shift_of_all_cells_V": {"mean": -0.185, "standard_error": 0.107, "cells": 119, "mean_from_the_stack_with_no_layer": 0.08}, "r2SCAN": {"vacuum_step_hafnia_less_silica_eV": -1.443, "slab_gap_eV": 4.333, "highest_filled_state_shares": {"Si": 0.01, "O": 0.94, "Hf": 0.01, "P": 0.04, "Ge": 0.0}, "lowest_empty_state_shares": {"Si": 0.0, "O": 0.41, "Hf": 0.58, "P": 0.0, "Ge": 0.01}, "threshold_shift_V": -0.341, "largest_force_left_eV_per_angstrom": 0.119, "dopants": {"Ge": {"effective_coordination_number": 4.38, "oxygen_bond_angstrom": 1.804, "share_of_its_oxygens_on_Si": 0.0, "share_of_its_oxygens_on_Hf": 0.62}, "P": {"effective_coordination_number": 3.93, "oxygen_bond_angstrom": 1.532, "share_of_its_oxygens_on_Si": 0.14, "share_of_its_oxygens_on_Hf": 0.59}}, "Si_O_Si_bridges": 45, "oxygens_on_one_Si": 6, "O_O_bonds": 0}, "structure_from_the_learned_potentials": {"cell_angstrom": [10.5, 10.5, 30.0], "elements": "Si Si Si O O Si O Si O O O O O Si O Si O Si O O O Si O O Si O O O O O Si Si Si O Si Si O Si O O O O Si O Si O O O O O Si Si O O O Si Si O O O Si O O Si O O O O O O O O O O Hf O Hf Hf Hf O O Hf O O O O O O Hf Hf O Hf Hf O O Hf Hf O O Hf Hf Hf O O O Hf O Hf O Hf Hf O O O O O Hf O O Hf O O O O O O O O O O Hf O O O O O Hf O O Hf O O O Hf O O P O P O O O P O O Ge O O O O O Ge O O O P O O P O P", "tags": "011111111000010101011101111100100011001111100111110000000001000010010111211122221121122112212122121221212111221211121122111121211211222121222221111111111111111111111111111", "positions_angstrom": [[6.223, 4.49, 6.548], [5.902, 4.347, 9.591], [8.3, 2.787, 10.746], [4.221, 2.847, 12.202], [8.966, 7.348, 13.111], [1.205, 5.559, 10.64], [1.056, 4.901, 9.187], [9.36, 7.24, 11.547], [10.262, 5.879, 11.344], [4.187, 0.811, 5.897], [7.568, 8.087, 5.999], [6.368, 3.982, 8.076], [7.666, 4.291, 5.8], [3.301, 6.054, 13.842], [9.73, 7.758, 7.48], [4.097, 1.277, 11.925], [4.166, 2.169, 8.092], [5.986, 9.426, 11.94], [9.373, 4.705, 7.734], [8.407, 2.784, 12.438], [4.444, 6.896, 14.692], [2.362, 8.79, 13.037], [4.89, 8.663, 6.352], [6.381, 9.861, 20.044], [5.003, 8.429, 14.464], [6.082, 5.882, 9.924], [8.017, 7.325, 10.642], [7.115, 10.051, 10.955], [3.679, 10.112, 8.191], [10.27, 10.38, 7.208], [7.463, 0.078, 9.446], [9.988, 9.17, 8.222], [6.169, 7.696, 6.808], [6.127, 0.39, 8.373], [6.527, 7.39, 9.977], [3.718, 4.248, 11.562], [9.416, 6.224, 5.451], [9.2, 7.764, 5.946], [9.586, 3.508, 10.099], [2.106, 4.5, 11.481], [2.193, 7.187, 13.318], [10.346, 8.437, 11.073], [1.31, 8.445, 10.344], [8.571, 9.499, 8.899], [10.389, 3.931, 8.747], [5.472, 8.246, 10.91], [8.207, 1.458, 9.842], [6.875, 3.522, 10.587], [1.923, 6.95, 10.258], [8.412, 4.635, 14.2], [9.216, 4.729, 6.104], [3.746, 9.859, 6.571], [6.428, 7.874, 8.432], [5.076, 3.48, 5.942], [2.205, 9.547, 6.03], [0.645, 10.102, 5.875], [0.906, 2.618, 6.205], [0.977, 9.071, 8.842], [0.717, 1.18, 5.403], [4.354, 4.17, 10.067], [3.995, 2.358, 6.471], [5.842, 6.102, 6.51], [2.51, 2.918, 6.079], [4.596, 0.791, 8.854], [4.228, 0.98, 10.36], [0.59, 2.769, 7.825], [10.373, 3.712, 5.528], [2.346, 9.096, 11.42], [10.183, 8.895, 5.18], [6.22, 8.608, 13.348], [5.759, 4.653, 15.671], [4.166, 5.434, 12.585], [9.801, 4.601, 22.998], [8.466, 8.349, 20.953], [6.733, 7.622, 20.641], [1.475, 1.748, 14.392], [1.052, 0.466, 23.291], [6.301, 8.374, 24.388], [2.797, 3.128, 24.39], [6.301, 9.848, 22.999], [3.119, 2.046, 19.539], [10.094, 2.421, 20.828], [6.3, 1.876, 22.806], [8.246, 3.006, 20.284], [0.7, 9.589, 18.857], [4.549, 1.831, 24.763], [1.051, 1.836, 24.764], [6.534, 7.518, 18.53], [6.499, 4.046, 20.478], [9.801, 3.13, 24.391], [2.802, 9.851, 23.005], [7.586, 1.145, 19.132], [6.298, 3.127, 24.39], [9.973, 7.07, 18.367], [1.051, 7.084, 24.764], [9.804, 8.379, 24.392], [7.051, 8.917, 17.157], [2.801, 1.878, 22.805], [2.871, 1.431, 17.027], [4.551, 0.464, 23.29], [4.548, 5.713, 23.284], [5.778, 5.947, 17.296], [6.304, 7.125, 22.801], [4.624, 4.414, 21.2], [8.047, 1.832, 24.762], [2.325, 3.123, 15.608], [8.629, 0.618, 20.864], [2.919, 3.394, 20.977], [8.052, 7.081, 24.757], [1.05, 5.718, 23.288], [4.682, 1.423, 18.024], [1.047, 4.278, 24.817], [7.45, 5.75, 21.012], [0.998, 3.711, 21.307], [0.255, 2.092, 18.98], [4.549, 4.272, 24.812], [8.636, 6.602, 14.875], [0.788, 0.548, 21.096], [9.807, 1.88, 22.807], [2.802, 8.377, 24.39], [4.702, 8.299, 20.686], [3.259, 4.069, 17.296], [0.107, 1.149, 12.308], [8.434, 2.054, 17.555], [8.049, 4.274, 24.813], [6.287, 4.745, 18.661], [9.803, 9.851, 23.004], [5.877, 2.19, 19.467], [4.234, 2.795, 14.78], [6.3, 4.598, 22.998], [1.696, 0.883, 18.621], [5.235, 0.282, 12.488], [4.552, 7.079, 24.757], [2.8, 7.128, 22.804], [9.812, 7.13, 22.804], [0.195, 0.521, 16.748], [8.05, 5.713, 23.286], [6.659, 2.824, 14.216], [2.798, 4.6, 23.002], [8.051, 0.463, 23.291], [4.553, 9.521, 24.815], [8.049, 9.523, 24.816], [1.053, 9.526, 24.82], [9.843, 9.612, 20.46], [5.797, 2.371, 16.595], [6.346, 0.229, 17.703], [2.854, 5.282, 18.128], [5.512, 8.993, 15.87], [5.566, 3.184, 15.352], [2.533, 4.913, 14.674], [3.73, 9.186, 13.798], [9.02, 2.232, 14.813], [1.243, 0.843, 13.17], [8.842, 8.801, 16.15], [0.902, 8.193, 16.671], [9.785, 2.073, 16.518], [4.041, 10.104, 18.93], [3.905, 6.38, 17.939], [0.5, 3.275, 16.431], [4.405, 0.32, 21.235], [1.237, 9.814, 13.674], [10.118, 9.403, 17.305], [10.174, 6.134, 15.993], [2.627, 0.905, 12.425], [1.551, 5.855, 17.456], [4.833, 9.765, 20.247], [8.734, 9.79, 18.524], [2.557, 4.928, 19.551], [8.188, 3.148, 13.922], [7.113, 6.905, 16.064], [0.357, 6.83, 17.197]]}, "structure_after_r2SCAN": {"cell_angstrom": [10.5, 10.5, 30.0], "elements": "Si Si Si O O Si O Si O O O O O Si O Si O Si O O O Si O O Si O O O O O Si Si Si O Si Si O Si O O O O Si O Si O O O O O Si Si O O O Si Si O O O Si O O Si O O O O O O O O O O Hf O Hf Hf Hf O O Hf O O O O O O Hf Hf O Hf Hf O O Hf Hf O O Hf Hf Hf O O O Hf O Hf O Hf Hf O O O O O Hf O O Hf O O O O O O O O O O Hf O O O O O Hf O O Hf O O O Hf O O P O P O O O P O O Ge O O O O O Ge O O O P O O P O P", "tags": "011111111000010101011101111100100011001111100111110000000001000010010111211122221121122112212122121221212111221211121122111121211211222121222221111111111111111111111111111", "positions_angstrom": [[6.223, 4.49, 6.548], [5.915, 4.361, 9.584], [8.308, 2.769, 10.669], [4.216, 2.882, 12.126], [9.012, 7.356, 13.046], [1.212, 5.569, 10.584], [1.067, 4.911, 9.135], [9.385, 7.257, 11.487], [10.265, 5.891, 11.267], [4.187, 0.811, 5.897], [7.568, 8.087, 5.999], [6.368, 3.982, 8.076], [7.666, 4.291, 5.8], [3.325, 6.042, 13.755], [9.73, 7.758, 7.48], [4.145, 1.3, 11.914], [4.166, 2.169, 8.092], [6.019, 9.474, 11.914], [9.373, 4.705, 7.734], [8.486, 2.691, 12.327], [4.474, 6.865, 14.613], [2.396, 8.776, 12.992], [4.89, 8.663, 6.352], [6.578, 9.713, 19.731], [5.038, 8.394, 14.393], [6.123, 5.881, 9.972], [8.037, 7.369, 10.608], [7.14, 10.128, 10.945], [3.679, 10.112, 8.191], [10.27, 10.38, 7.208], [7.469, 0.094, 9.41], [9.988, 9.17, 8.222], [6.169, 7.696, 6.808], [6.127, 0.39, 8.373], [6.539, 7.4, 9.972], [3.711, 4.272, 11.482], [9.416, 6.224, 5.451], [9.2, 7.764, 5.946], [9.597, 3.524, 10.089], [2.098, 4.502, 11.429], [2.206, 7.177, 13.273], [10.384, 8.449, 11.056], [1.341, 8.448, 10.321], [8.571, 9.499, 8.899], [10.389, 3.931, 8.747], [5.499, 8.304, 10.874], [8.235, 1.478, 9.72], [6.871, 3.494, 10.566], [1.946, 6.952, 10.22], [8.498, 4.557, 14.07], [9.216, 4.729, 6.104], [3.746, 9.859, 6.571], [6.428, 7.874, 8.432], [5.076, 3.48, 5.942], [2.205, 9.547, 6.03], [0.645, 10.102, 5.875], [0.906, 2.618, 6.205], [0.977, 9.071, 8.842], [0.717, 1.18, 5.403], [4.35, 4.2, 9.992], [3.995, 2.358, 6.471], [5.842, 6.102, 6.51], [2.51, 2.918, 6.079], [4.596, 0.791, 8.854], [4.297, 0.961, 10.365], [0.59, 2.769, 7.825], [10.373, 3.712, 5.528], [2.395, 9.084, 11.38], [10.183, 8.895, 5.18], [6.255, 8.618, 13.296], [5.806, 4.62, 15.393], [4.179, 5.471, 12.474], [10.061, 4.426, 22.681], [8.641, 8.249, 20.739], [6.942, 7.487, 20.373], [1.462, 1.77, 14.231], [1.312, 0.291, 22.974], [6.561, 8.199, 24.07], [3.057, 2.953, 24.073], [6.561, 9.673, 22.681], [3.324, 1.916, 19.289], [10.306, 2.288, 20.533], [6.561, 1.701, 22.488], [8.449, 2.874, 20.028], [0.881, 9.452, 18.557], [4.809, 1.656, 24.446], [1.311, 1.661, 24.446], [6.69, 7.389, 18.277], [6.719, 3.947, 20.129], [10.061, 2.955, 24.073], [3.062, 9.676, 22.687], [7.766, 1.022, 18.902], [6.558, 2.951, 24.072], [10.076, 7.079, 18.193], [1.311, 6.909, 24.446], [10.064, 8.204, 24.075], [7.19, 8.823, 16.949], [3.061, 1.703, 22.487], [3.016, 1.354, 16.802], [4.811, 0.289, 22.972], [4.809, 5.538, 22.966], [5.824, 5.901, 17.034], [6.564, 6.949, 22.484], [4.875, 4.281, 20.92], [8.307, 1.656, 24.444], [2.417, 3.058, 15.469], [8.861, 0.473, 20.6], [3.165, 3.252, 20.729], [8.312, 6.906, 24.44], [1.31, 5.542, 22.97], [4.864, 1.32, 17.782], [1.307, 4.103, 24.499], [7.693, 5.624, 20.668], [1.242, 3.527, 21.026], [0.429, 1.92, 18.691], [4.809, 4.097, 24.494], [8.748, 6.533, 14.759], [1.025, 0.392, 20.77], [10.067, 1.705, 22.489], [3.062, 8.202, 24.073], [4.896, 8.164, 20.412], [3.382, 4.029, 17.123], [0.165, 1.066, 12.129], [8.583, 1.967, 17.36], [8.309, 4.099, 24.495], [6.408, 4.652, 18.326], [10.063, 9.676, 22.686], [6.062, 2.084, 19.218], [4.322, 2.685, 14.626], [6.56, 4.423, 22.681], [1.898, 0.729, 18.407], [5.279, 0.323, 12.512], [4.812, 6.904, 24.439], [3.06, 6.953, 22.486], [10.072, 6.955, 22.487], [0.305, 0.389, 16.446], [8.31, 5.538, 22.968], [6.744, 2.737, 14.046], [3.058, 4.425, 22.684], [8.311, 0.288, 22.973], [4.813, 9.346, 24.498], [8.31, 9.348, 24.498], [1.313, 9.351, 24.503], [10.049, 9.446, 20.178], [5.935, 2.388, 16.43], [6.534, 0.166, 17.431], [2.978, 5.231, 17.97], [5.542, 8.914, 15.812], [5.654, 3.134, 15.156], [2.597, 4.864, 14.561], [3.762, 9.167, 13.754], [9.105, 2.142, 14.667], [1.272, 0.815, 13.045], [8.978, 8.631, 15.914], [1.031, 8.027, 16.415], [9.936, 1.966, 16.333], [4.223, 9.957, 18.648], [3.976, 6.365, 17.733], [0.612, 3.211, 16.303], [4.639, 0.186, 20.93], [1.272, 9.811, 13.61], [10.274, 9.278, 17.038], [10.241, 5.96, 15.904], [2.678, 0.88, 12.357], [1.604, 5.741, 17.411], [5.031, 9.616, 19.946], [8.905, 9.684, 18.27], [2.781, 4.864, 19.407], [8.277, 3.076, 13.799], [7.162, 6.847, 15.813], [0.452, 6.721, 17.038]]}, "run_times": ["melt and quench of 2 cells with the learned potential PET-MAD, 64 runs (171 atoms): 2,592 to 8,457 s each on 4 vCPUs (AMD EPYC, Intel Xeon).", "r²SCAN relaxation, 127 runs (171 atoms): 116 to 1,870 s each on 16 vCPUs (AMD EPYC, Intel Xeon).", "HSE06 single point, 4 runs (171 atoms): 499 to 594 s each on 16 vCPUs (AMD EPYC)."]}